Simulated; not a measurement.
{"formula": "MnCrS4", "space_group": "C2/m", "property": "magnetic moments under pressure", "method": {"name": "r²SCAN+rVV10, from cells of slightly less and more volume with the shape and atoms relaxed, at 0 K", "program": "dft", "known_error": "In our tests of r²SCAN on three strongly magnetic metals, the net moment's fall with pressure was within 12% of the measured one in two of them, but three times too small in YFe₂, and in 29 crystals whose d ln m/d ln V was 1 or more, another meta-GGA found no magnetic order in half, and typically differed by a factor of two in the rest."}, "notes": ["Its molecules, chains or layers are only weakly bound to one another, so the modulus, and any slope per GPa, is rough.", "The remaining notes are on the crystal's structure and ground state.", "Without a U, r²SCAN+rVV10 can turn an insulating sulfide or selenide with moments into a metal, as r²SCAN did GaV₄S₈ in our tests, though most such metals had no gap in HSE06 either.", "r²SCAN+rVV10 can give a metal moments that are too large, or that the real one lacks, and can choose the wrong order."], "structure": {"cell": {"a": 12.137, "b": 3.373, "c": 5.846, "beta": 118.65}, "sites": [["Mn", "2a", 0, 0, 0], ["Cr", "2d", 0, 0.5, 0.5], ["S", "4i", 0.1234, 0, 0.4532], ["S", "4i", 0.3772, 0, 0.0409]], "relaxed_in": "r²SCAN+rVV10", "starting_structure": "a calculated one from the Alexandria database"}, "values": {"log_moment_slope_with_log_volume": 0.53, "hydrostatic_bulk_modulus_GPa": 43.2}, "ground_state": {"method": "r²SCAN+rVV10", "program": "dft", "energy_above_hull_meV_per_atom": 58, "magnetic_order": "ferromagnetic"}, "notes_on_the_results": {"notes": ["With 2% less and more volume (steps of 0.02 in ln V), and the shape and atoms relaxed, in the same magnetic order, the pressure changes by +0.94 and −0.79 GPa, which is a bulk modulus of 43.2 GPa. Each 1% of volume changes a by 0.61%, b by 0.11% and c by 0.13%, and the angles too.", "The integral of the spin density's size, which is 1.18 μB per atom, changes by −1.06% when squeezed and by +1.05% when stretched, so d ln m/d ln V is 0.53. The net moment changes by +0.020 and −0.023 μB per formula unit."]}, "run_times": {"this_property": ["r²SCAN+rVV10 relaxation in a fixed cell, 9 runs (6 atoms, 960 k-points, spin-polarised): from 20 s (2 steps) to 75 s (3 steps) on 16 vCPUs (Intel Xeon), summing to 5.7 min."]}}